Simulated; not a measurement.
{"step": "a step that breaks Ge83–Ge89, O100–H244 and O206–Al238 and forms Ge83–H244 and Ge89–Cl243, which the search gave in place of Ge• + HCl → Ge–Cl + H", "site": "a dangling bond on Ge, backed by three Ge", "place": "0.7 Å into the Ge from interface 1, the upper (001) face of Ge under Al₂O₃", "stack": "Al₂O₃ on Ge(001)", "model": "The clean cell has 242 atoms and is 11.4 × 11.4 Å in the plane. It repeats 17 Å of Ge and 13 Å of amorphous Al₂O₃, with no vacuum. The cell is a periodic stack of 17 Å of Ge(001), at its own r²SCAN lattice in the plane, and 13 Å of amorphous Al₂O₃, of about 3.1 g/cm³. The channel's two faces have 25 Ge–O and 4 Ge–H bonds, and 2 Ge–Ge between their own atoms. The film has just enough oxygen to close every shell. The learned potentials NEP89 and PET-MAD melted the film and cooled it over about 140 ps, with restraints that kept the faces' chosen bonds, the layers and a small dipole, and kept it from crystallising. It was chosen from several such quenches for a clean gap and a weak field in the channel, in r²SCAN. r²SCAN made and undid 12 defects in it, to let it settle, and relaxed its atoms and its period. A real interface has many local structures, and this is only one model. ", "method": "Plane-wave PAW DFT in our DFT code, with waves that fade out about a cutoff of 510 eV and end at 561, the one k-point (¼, ¼, ¼) and 0.01 eV of Gaussian smearing. A model of springs sketched routes for this step, with its possible partners and the sides from which they meet. PET-MAD and another learned potential followed those, and proposed 4 routes. The meta-GGA r²SCAN took a single point at each one's top, and relaxed the ends of each, with all atoms free in a fixed lattice. It ran a climbing-image nudged elastic band of five inner images on 1 of them. The screened hybrid HSE06 then relaxed that route's ends and band again. The values in the double range-separated hybrid HISS and the long-range corrected hybrid LC-ωPBE are single points on HSE06's structures. The values in r²SCAN+rVV10 and the GGA RPBE are single points on r²SCAN's structures. The periodic images of each stage's fitted dipole are removed by this study's own model of layered dielectrics. Every functional's start, top and end were solved with a search for lower electronic states. This is one step at one site of one model, and another mechanism can be lower. The energies have no vibrations, tunnelling or temperature.", "known_errors": "Against 10 measured activation energies of H₂'s reaction with dangling bonds and of the H's loss, with zero-point terms, HSE06 was 0.35 eV off on average (16% of their size). That missed our marks, but beat predicting no change between like cases. The others' mean misses were: HISS 0.36 eV (17%), r²SCAN 0.39 eV (18%). At the Si and Ge of a channel, its barriers counted from H₂ in the gas were on average 0.33 eV too low (21%), and its energies to free an H atom 0.48 eV too high (18%). Some of the measured barriers count from H₂ dissolved in the oxide, which could move that first error by 0.1 eV (6%) either way. Those are all in Si, SiGe, SiC or SiO₂, and no other material's, passivant's or step's energy was checked. In 162 cases drawn at random, a wider search from another seed found a top over 0.1 eV lower in r²SCAN for 11, by up to 1.05 eV (65% of its barrier). In 124 cases, VASP's r²SCAN barrier on the same structures differed by 0.01 eV on average (0.9%). A site alone was relaxed once from the clean stack's structure, with no search for lower forms. ", "notes": ["The path was begun for the named step, so a more direct one between these ends can be much lower.", "In HSE06 and r²SCAN the step between the relaxed ends differs from its name, as Cl243–H244 is parted at both ends, Ge89–Cl243 also forms and Ge93–Cl243 is parted at both ends.", "In HSE06 and r²SCAN the H that is given off ends bonded to Ge83, and not as a free atom.", "The two paths differ in whether O167–Al229 and O203–Al222 change, so some of the functionals' spread may come from that.", "In HSE06, HISS, LC-ωPBE, r²SCAN, r²SCAN+rVV10 and RPBE the start has a hole in the stack's own bands, or on atoms further from the site. Its energy then may depend on this thin cell, so no barrier or reaction energy uses it."], "conventions": "The reaction energy is the end's less the start's. Each is this route's own local minimum, with the reactants or the products side by side, and their lowest form can lie well under it. Atoms keep their numbers in the clean stack, but for added ones and the site's own H, which follow those, and z runs across the layers. Each near atom is given in one periodic image, so a bond may cross the cell's edge. An IAO charge is an atom's charge in our DFT code's intrinsic atomic orbitals.", "bonds_in_HSE06": {"broken": ["Ge83–Ge89", "O100–H244", "O206–Al238"], "formed": ["Ge83–H244", "Ge89–Cl243"]}, "reverse_barrier_eV": {"HSE06": 0.56, "HISS": 0.64, "LC-ωPBE": 0.7, "r²SCAN": 0.48, "r²SCAN+rVV10": 0.47, "RPBE": 0.37}, "paths": {"HSE06": {"distance_along_it_angstrom": [0.0, 1.98, 3.87, 5.51, 6.97, 8.65, 10.48], "uncorrected_energy_eV": [0.0, 0.4, 0.76, 1.28, 1.58, 1.39, 1.02], "lengths_angstrom": {"Ge83–Ge89": [2.76, 2.52, 2.52, 2.55, 2.51, 2.58, 3.18], "Ge83–H244": [3.06, 3.17, 3.0, 2.28, 1.7, 1.58, 1.59], "Ge89–Cl243": [3.67, 3.16, 3.03, 3.24, 3.21, 3.07, 2.45], "Ge93–Cl243": [2.99, 3.06, 3.11, 3.12, 3.05, 3.02, 3.27], "O100–H244": [0.97, 1.01, 2.92, 3.31, 3.38, 4.66, 5.68], "O206–Al238": [2.24, 3.15, 3.2, 3.31, 3.26, 3.2, 3.14], "Cl243–H244": [2.21, 1.9, 1.6, 1.3, 1.7, 2.83, 4.23]}}, "r²SCAN": {"distance_along_it_angstrom": [0.0, 1.42, 2.64, 4.13, 5.52, 7.02, 8.96], "uncorrected_energy_eV": [0.0, 0.13, 1.02, 1.21, 1.46, 1.28, 0.98], "lengths_angstrom": {"Ge83–Ge89": [2.76, 2.6, 2.53, 2.56, 2.52, 2.56, 3.16], "Ge83–H244": [3.09, 3.15, 3.07, 2.22, 1.69, 1.57, 1.58], "Ge89–Cl243": [3.67, 3.42, 3.21, 3.25, 3.21, 3.11, 2.47], "Ge93–Cl243": [3.0, 3.05, 3.13, 3.14, 3.08, 3.0, 3.27], "O100–H244": [0.98, 0.99, 1.89, 3.14, 3.41, 4.55, 5.69], "O167–Al229": [2.92, 2.71, 2.42, 2.32, 2.31, 2.33, 2.25], "O203–Al222": [2.49, 2.53, 2.52, 2.5, 2.17, 2.12, 2.13], "O206–Al238": [2.23, 3.0, 3.24, 3.31, 3.28, 3.23, 3.17], "Cl243–H244": [2.18, 2.04, 1.32, 1.31, 1.72, 2.73, 4.22]}}}, "hydrogen's_vibrations_in_r²SCAN": {"moving_atoms_with_all_others_held": ["H244"], "harmonic_modes_per_cm": {"start": [556, 1006, 3375], "top": ["311i", 505, 1239], "end": [701, 809, 1819]}, "zero_point_energy_to_add_eV": {"barrier": {"H": -0.198, "D": -0.14}, "reverse_barrier": {"H": -0.098, "D": -0.069}, "reaction_energy": {"H": -0.1, "D": -0.07}}}, "rates": {"about": "Estimates as (kT/h) exp(−barrier/kT), with any zero-point term above, and with no entropy or tunnelling. They are for atoms that already lie as at that end, so the supply of a reactant isn't in them. A barrier under 0.15 eV has none, nor has a path with no top between its ends, or an end that is held or that lies over a dip. The isotope ratio is from the harmonic partition functions of the modes above. An error of 0.1 eV is a factor of 18 at 125 °C, and of 6 at 400 °C.", "reverse at 125 °C": {"log10_per_second": {"HSE06": 7.1, "HISS": 6.1, "LC-ωPBE": 5.3, "r²SCAN": 8.1, "r²SCAN+rVV10": 8.2, "RPBE": 9.5}, "spread_in_decades": 4.2, "rate_over_that_with_D_for_every_moving_H": 2.3}, "reverse at 400 °C": {"log10_per_second": {"HSE06": 9.7, "HISS": 9.1, "LC-ωPBE": 8.6, "r²SCAN": 10.3, "r²SCAN+rVV10": 10.4, "RPBE": 11.1}, "spread_in_decades": 2.5, "rate_over_that_with_D_for_every_moving_H": 1.8}}, "electrons_in_HSE06": {"gap of Ge, eV": 0.67, "start": {"iao_charges": {"Cl243": -0.42, "H244": 0.37, "Ge93": 0.56}, "hirshfeld_spins": {"Ge86": 0.36, "Ge89": 0.09}}, "top": {"iao_charges": {"Cl243": -0.29, "H244": 0.08, "Ge93": 0.57}, "hirshfeld_spins": {"Ge92": 0.2, "Ge84": 0.17, "O99": 0.06, "Cl243": 0.05}, "localised orbitals over the valence edge of Ge": [{"eV": 0.06, "spin": "up", "filling": 1.0, "largest_shares": {"Ge92": 0.17, "Ge84": 0.15, "O99": 0.06, "H244": 0.04}}]}, "end": {"iao_charges": {"Cl243": -0.33, "H244": -0.11, "Ge93": 0.56}, "hirshfeld_spins": {"Ge86": 0.28, "Ge89": 0.15, "Cl243": 0.06, "Ge94": 0.05}, "localised orbitals over the valence edge of Ge": [{"eV": 0.49, "spin": "down", "filling": 0.0, "largest_shares": {"Ge86": 0.21, "Ge89": 0.13, "Ge94": 0.05, "Cl243": 0.04}}]}}, "ends_in_HSE06": {"start": [{"atom": "Cl243", "bonds_angstrom": {"Al169": 2.607}}, {"atom": "H244", "bonds_angstrom": {"O100": 0.973}}, {"atom": "Ge93", "bonds_angstrom": {"O189": 1.866, "Ge82": 2.492, "Ge94": 2.536, "Ge87": 2.54}, "bond_angles_degrees": [93.5, 97.0, 102.5, 109.9, 125.3, 126.5]}], "end": [{"atom": "Cl243", "bonds_angstrom": {"Ge89": 2.447}}, {"atom": "H244", "bonds_angstrom": {"Ge83": 1.586}}, {"atom": "Ge93", "bonds_angstrom": {"O189": 1.85, "Ge82": 2.493, "Ge94": 2.545, "Ge87": 2.558}, "bond_angles_degrees": [94.6, 98.1, 101.7, 110.5, 121.7, 128.5]}]}, "near_atoms_in_HSE06_angstrom": {"start": {"H244": [-0.91, 0.32, 2.04], "Ge83": [-1.57, 0.25, -0.95], "Cl243": [0.89, 0.77, 0.85], "Ge92": [-0.44, -1.73, 0.22], "O103": [0.24, -1.85, 1.81], "Ge89": [-2.62, 1.82, 1.07], "Ge74": [0.08, 1.44, -2.48], "Al169": [1.49, -1.02, 2.65], "O100": [-1.87, 0.32, 2.25], "Ge84": [1.38, -2.75, -1.23], "Ge82": [1.64, 2.88, -1.14], "O97": [-1.23, 3.26, 1.2], "Ge75": [-2.78, -1.19, -2.62], "O234": [3.21, -0.68, 2.25], "O206": [-1.53, -2.12, 3.85], "O208": [1.38, 0.37, 3.76], "Ge79": [2.81, -1.23, -2.58], "Ge93": [3.5, 2.17, 0.37], "Al168": [-2.31, -0.56, 3.78], "Ge68": [1.44, 0.13, -4.06], "Ge87": [4.2, 0.25, -1.14], "O189": [3.45, 2.1, 2.23], "O186": [-1.48, 0.51, 4.93], "Ge67": [-1.37, -2.7, -4.01], "O131": [3.24, 4.6, 1.59], "Al153": [4.24, 3.74, 2.79], "Ge94": [5.45, 3.77, 0.16], "Al238": [-1.52, -3.28, 5.76]}, "top, those over 0.1 Å from the start": {"H244": [0.0, 0.0, 0.0], "Ge83": [-1.24, 0.19, -1.14], "Cl243": [0.79, 1.03, 1.1], "Ge92": [-0.4, -2.12, 0.04], "O103": [0.54, -1.9, 1.47], "Ge89": [-2.3, 1.72, 0.55], "Ge74": [0.24, 1.54, -2.6], "O100": [-2.55, 0.88, 2.04], "Ge84": [1.56, -2.87, -1.36], "O97": [-1.33, 3.31, 1.05], "Ge75": [-2.67, -1.29, -2.58], "O206": [-1.56, -1.74, 3.25], "Ge79": [2.92, -1.25, -2.64], "Al168": [-2.46, -0.27, 3.4], "Ge68": [1.56, 0.11, -4.1], "O186": [-1.56, 0.65, 4.71], "Ge67": [-1.26, -2.75, -4.02], "O131": [3.13, 4.59, 1.57], "Al153": [4.15, 3.8, 2.78], "Al238": [-1.55, -3.5, 5.99]}, "end, those over 0.1 Å from the start": {"H244": [-0.01, -1.3, -2.44], "Ge83": [-0.99, -0.37, -1.61], "Cl243": [0.54, 1.08, 1.02], "Ge92": [-0.29, -1.99, 0.16], "O103": [0.55, -1.85, 1.62], "Ge89": [-1.84, 1.58, 0.75], "Ge74": [0.23, 1.57, -2.57], "O100": [-2.43, 0.88, 2.21], "Ge84": [1.5, -2.94, -1.3], "Ge82": [1.69, 2.92, -1.04], "O97": [-1.26, 3.44, 1.17], "Ge75": [-2.85, -1.39, -2.8], "O206": [-1.54, -1.78, 3.34], "Al168": [-2.41, -0.3, 3.52], "O186": [-1.53, 0.64, 4.81], "Ge67": [-1.36, -2.82, -4.14], "Ge94": [5.57, 3.7, 0.18], "Al238": [-1.52, -3.45, 6.0]}}, "run_times": ["r²SCAN relaxation in our DFT code (242 atoms): 102 s on 16 vCPUs (AMD EPYC).", "r²SCAN single point with a search for lower states in our DFT code, 2 runs (241 to 242 atoms): 150 to 278 s each on 16 vCPUs (AMD EPYC).", "sketches of the reaction's routes from a model of springs: 5 s on 2 vCPUs (AMD EPYC).", "searches for saddles and their ends with a learned potential, and not DFT (243 atoms): 31 s on one shared H100.", "r²SCAN single point in our DFT code, 4 runs (243 atoms): 153 to 328 s each on 16 vCPUs (AMD EPYC, Intel Xeon).", "r²SCAN relaxation of a reaction's end in our DFT code, 5 runs (241 to 243 atoms): 467 to 2,632 s each on 16 vCPUs (AMD EPYC, AMD EPYC 9755, Intel Xeon).", "r²SCAN relaxation of a reaction's end in our DFT code, 5 runs (242 to 243 atoms): 18 to 37 s each on one H100.", "search of the reaction's routes with the learned potential PET-MAD (243 atoms): 836 s on 16 vCPUs (AMD EPYC).", "r²SCAN elastic band in our DFT code (243 atoms): 188 s on one H100.", "r²SCAN single point with a search for lower states in our DFT code, 4 runs (242 to 243 atoms): 17 to 24 s each on one H100.", "HSE06 relaxation in our DFT code (242 atoms): 231 s on 32 vCPUs (AMD EPYC).", "HSE06 single point with a search for lower states in our DFT code, 5 runs (242 to 243 atoms): 51 to 92 s each on one H100.", "HSE06 relaxation of a reaction's end in our DFT code, 4 runs (241 to 243 atoms): 29 to 53 s each on one H100.", "HSE06 elastic band in our DFT code (243 atoms): 436 s on one H100.", "HSE06 single point with a search for lower states in our DFT code (241 atoms): 978 s on 32 vCPUs (AMD EPYC).", "HISS single point with a search for lower states in our DFT code, 4 runs (242 to 243 atoms): 67 to 158 s each on one H100.", "HISS single point with a search for lower states in our DFT code (242 atoms): 83 s on one H200.", "HISS single point with a search for lower states in our DFT code (241 atoms): 1,635 s on 32 vCPUs (Intel Xeon).", "RPBE single point with a search for lower states in our DFT code, 4 runs (242 to 243 atoms): 13 to 17 s each on one H100.", "RPBE single point with a search for lower states in our DFT code, 2 runs (241 to 242 atoms): 232 to 385 s each on 16 vCPUs (Intel Xeon).", "r²SCAN+rVV10 single point with a search for lower states in our DFT code, 4 runs (242 to 243 atoms): 18 to 23 s each on one H100.", "r²SCAN+rVV10 single point with a search for lower states in our DFT code, 2 runs (241 to 242 atoms): 265 to 291 s each on 16 vCPUs (AMD EPYC, Intel Xeon).", "LC-ωPBE single point with a search for lower states in our DFT code, 4 runs (242 to 243 atoms): 105 to 253 s each on one H100.", "LC-ωPBE single point with a search for lower states in our DFT code, 2 runs (241 to 242 atoms): 6,513 to 7,113 s each on 32 vCPUs (AMD EPYC, Intel Xeon).", "r²SCAN displacements of hydrogen in our DFT code, 3 runs (243 atoms): 619 to 3,925 s each on 16 vCPUs (AMD EPYC, Intel Xeon)."]}